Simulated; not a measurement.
{"formula": "Y(OH)2F", "space_group": "P2_1/m", "property": "effective masses", "method": {"name": "r²SCAN without spin–orbit coupling or phonons, as the bare bands' conductivity masses, averaged over each edge's carriers at 300 K", "program": "The DFT code and BoltzTraP2 26.3.1", "known_error": "In our tests against HSE06 with spin–orbit coupling, r²SCAN's mean masses were 8% off for the electrons of 12 semiconductors and 13% off for the holes of nine, which were mostly too light."}, "notes": ["A carrier's mass is the harmonic mean over directions.", "The distance to the next band is the least at one k-point, among the states within 0.1 eV of the edge.", "The remaining notes are on the crystal's structure and ground state.", "The gap in r²SCAN is typically 20 to 30% too narrow, by our tests."], "values": {"electron_mass_mₑ": 0.69, "electron_masses_by_direction_mₑ": {"at 7° from a": 0.63, "along b": 0.64, "at 7° from the normal to the ab plane": 0.8}, "electron_density_of_states_mass_mₑ": 0.67, "effective_density_of_conduction_states_at_300_K_per_cm3": 1.4e+19, "conduction_bottom_at": "Γ", "distance_to_the_next_conduction_band_eV": 1.33, "hole_mass_mₑ": 2.4, "hole_masses_by_direction_mₑ": {"along b": 1.3, "at 18° from the normal to the ab plane": 3.1, "at 18° from a": 6.5}, "hole_density_of_states_mass_mₑ": 2.7, "effective_density_of_valence_states_at_300_K_per_cm3": 1.1e+20, "valence_top_at": "Γ", "distance_to_the_next_valence_band_eV": 0.17}, "structure": {"cell": {"a": 6.06, "b": 3.553, "c": 6.083, "beta": 118.7}, "sites": [["Y", "2e", 0.1734, 0.25, 0.3321], ["O", "2e", 0.1064, 0.25, 0.9115], ["O", "2e", 0.5798, 0.25, 0.6887], ["H", "2e", 0.2445, 0.25, 0.8757], ["H", "2e", 0.6082, 0.25, 0.8582], ["F", "2e", 0.8215, 0.25, 0.4024]], "relaxed_in": "r²SCAN", "starting_structure": "a calculated one, made by putting other elements into a structure from the Materials Project or the Crystallography Open Database and relaxing it with the learned potential PET-OMat"}, "ground_state": {"method": "r²SCAN", "program": "dft", "energy_above_hull_meV_per_atom": 0, "magnetic_order": "none"}, "run_times": {"this_property": ["r²SCAN single point with band energies (12 atoms, 96 k-points, bands at 136 k-points): 8 s on 4 vCPUs (AMD EPYC).", "r²SCAN single point with band energies, 4 runs (12 atoms, 96 k-points): from 6 s (bands at 260 k-points) to 7 s (bands at 320 k-points) on 16 vCPUs (AMD EPYC), summing to 27 s.", "BoltzTraP2, band interpolation and Boltzmann transport (12 atoms, 3 bands, 655 irreducible k-points): 10 s on 4 vCPUs (AMD EPYC).", "Together these used 8.4 vCPU-minutes."]}}